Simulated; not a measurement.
{"material": "amorphous Sn₆₄Ga₂₀Si₁₆ oxide", "nominal_atomic_percent": {"Ga": 6.9, "O": 65.52, "Si": 5.52, "Sn": 22.07}, "how_its_cells_were_made": "The learned potential PET-MAD-S 1.6 cooled 6 melts of about 100 atoms (starting temperature 3200 to 3600 K) at 70 to 79 K/ps, with its pressure corrected to DFT's, to 45% of their starting temperature, and then to 300 K in a few ps. VASP, in r²SCAN+rVV10 without spin, then relaxed each glass's atoms and volume at 0 K. Springs kept the hot anions from pairing. So fast a quench leaves more disorder than a real glass has, and the composition may really crystallise or unmix.", "cell": "Number 6 of 6. One cell's values scatter about the glass's.", "atoms_in_the_cell": {"Ga": 8, "O": 66, "Si": 5, "Sn": 22}, "structure": {"method": "A learned potential's quench, last relaxed in r²SCAN+rVV10 by our DFT code.", "cubic_cell_side_angstrom": 10.975, "positions_angstrom": {"Ga": [[3.57, 0.97, 6.11], [6.99, 1.87, 8.04], [9.23, 5.2, 2.17], [4.42, 2.7, 3.39], [1.06, 0.25, 7.97], [4.69, 3.76, 7.4], [10.04, 5.48, 5.46], [8.65, 10.92, 0.97]], "O": [[2.57, 7.28, 1.57], [1.71, 0.06, 3.07], [8.23, 3.52, 4.71], [4.87, 8.88, 2.08], [6.81, 5.52, 5.56], [3.25, 9.2, 3.9], [0.93, 4.83, 1.27], [9.34, 5.58, 0.37], [10.95, 8.81, 4.06], [2.42, 6.68, 7.94], [5.78, 9.38, 10.29], [0.97, 4.2, 5.21], [2.22, 6.09, 3.9], [5.01, 5.13, 8.48], [10.34, 0.93, 7.42], [6.48, 3.32, 6.94], [2.39, 9.89, 0.76], [4.45, 0.67, 0.52], [3.4, 8.02, 10.15], [7.9, 1.55, 0.3], [3.95, 2.06, 7.57], [0.44, 6.55, 6.17], [6.17, 8.65, 4.99], [10.48, 10.94, 0.21], [0.73, 7.9, 0.06], [8.66, 9.81, 5.12], [7.54, 5.52, 2.67], [3.16, 4.43, 6.47], [2.81, 2.29, 5.07], [5.55, 3.25, 1.94], [6.94, 10.55, 1.79], [1.74, 2.04, 0.81], [4.21, 7.0, 5.31], [10.32, 8.96, 6.59], [3.76, 10.31, 8.76], [10.5, 3.83, 9.77], [4.76, 10.66, 5.94], [1.75, 1.17, 9.3], [1.2, 2.82, 7.34], [7.57, 8.33, 2.91], [6.42, 6.84, 0.28], [4.92, 8.13, 8.03], [10.35, 5.35, 3.59], [1.83, 0.12, 6.25], [4.02, 2.97, 10.39], [9.55, 4.48, 6.86], [10.46, 7.07, 9.06], [6.82, 3.97, 10.81], [8.97, 7.11, 5.05], [9.6, 0.47, 2.54], [8.8, 9.68, 8.92], [1.96, 5.02, 9.93], [5.26, 6.2, 3.01], [0.76, 9.54, 8.77], [5.39, 3.45, 4.72], [4.52, 0.87, 3.39], [2.97, 3.67, 2.65], [4.09, 5.35, 0.43], [8.52, 2.57, 8.81], [0.04, 2.52, 3.25], [9.03, 3.37, 1.77], [5.82, 1.48, 9.36], [7.38, 1.1, 4.07], [2.2, 8.5, 6.2], [8.68, 9.06, 0.51], [7.35, 0.53, 6.9]], "Si": [[4.58, 9.06, 9.33], [9.73, 8.55, 5.09], [6.78, 3.9, 5.38], [2.01, 3.3, 6.06], [2.27, 8.34, 0.44]], "Sn": [[10.28, 3.01, 7.89], [8.72, 3.41, 10.71], [2.44, 6.25, 5.89], [8.93, 10.47, 7.17], [8.92, 2.18, 3.41], [0.48, 0.98, 1.79], [10.22, 9.12, 10.17], [1.13, 4.36, 3.23], [5.9, 2.1, 0.31], [7.03, 10.16, 3.83], [6.66, 8.64, 0.97], [2.64, 3.81, 0.59], [0.16, 5.74, 10.49], [3.7, 7.36, 3.16], [3.68, 1.17, 9.53], [5.96, 5.23, 1.29], [4.49, 8.77, 6.19], [0.75, 7.85, 7.69], [1.55, 9.82, 4.7], [3.66, 6.03, 9.49], [3.72, 10.59, 2.13], [6.93, 6.85, 4.13]]}}, "density": {"method": "The volume that VASP's r²SCAN+rVV10 gave after the learned potential's quench.", "known_error": "It was 4% from the measured density (root mean square) in 45 oxide glasses and dense films.", "g_per_cm3": 5.48}, "thermal_conductivity": {"method": "Calculated by the harmonic theory of Allen and Feldman, in r²SCAN+rVV10 without spin, by our plane-wave PAW DFT code. That relaxed the cell's atoms again at its volume, to 0.003 eV/Å, and found its force constants by perturbation theory, at 500 eV and Γ. They were interpolated to 4×4×4 wavevectors, with the long-ranged forces of the Born charges. A mode's diffusivity sums its couplings to the others by the heat flux, and we gave that sum's delta function a Gaussian's standard deviation of 1.1 meV, which is four spacings of the lower half of the modes. The modes have Bose–Einstein statistics, and the structure is frozen at every temperature. Anharmonicity, the long free paths of sound waves, any electrons' heat and a film's interfaces are left out.", "known_error": "It usually reads low, and it failed its check on films. For about 55 bulk oxide glasses at room temperature, it gave a median 0.8 of the measured value, and 0.65 to 1.1 for eight in ten. About a quarter of those were measured as diffusivities, which we multiplied by our own heat capacities. For 19 oxide and nitride films the median was 0.8 too, but that range was 0.5 to 1.6, and it predicted the changes between one laboratory's films no better than assuming none. In–Zn and In–Ga–Zn oxides read 0.45 to 0.75, and no oxide of Hf or Zr could be checked. Other temperatures are nearly unchecked, and the cold values can be much lower still, as Si₃N₄'s was at 100 K.", "at_300_k_w_per_m_k": 0.728, "along_x_y_and_z_at_300_k_w_per_m_k": [0.75, 0.733, 0.702], "by_temperature_w_per_m_k": {"100 K": 0.414, "150 K": 0.543, "200 K": 0.628, "250 K": 0.687, "300 K": 0.728, "400 K": 0.779, "500 K": 0.808, "600 K": 0.825}}, "dielectric_response": {"method": "Perturbation theory in r²SCAN+rVV10 by our DFT code, on a shifted 2×2×2 mesh, with the ions' part from the harmonic modes at Γ. One soft mode can dominate that part in a cell.", "known_error": "These weren't themselves checked against measurements. In 356 oxide cells both constants were a median 2% above those of a method in VASP, whose static constant erred by about 25% against measured oxides. That one was 1.6 to 1.8 times too high for five of nine films with much La or Zr, and only 0.4 to 0.6 of the four highest measured constants, those of Nb₂O₅, SrTa₂O₆, LaLuO₃ and a bismuth borate.", "electronic_dielectric_constant": 3.71, "static_dielectric_constant": 11.8, "mean_born_charges_e": {"Ga": 3.01, "O": -1.94, "Si": 3.34, "Sn": 3.98}}, "run_times": ["r²SCAN+rVV10 relaxation, perturbation theory with a field and Allen–Feldman sums in our DFT code (101 atoms): 667 s on 16 vCPUs (AMD EPYC)."]}